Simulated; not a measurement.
{"formula": "RbKTiO3", "space_group": "P2_1/m", "property": "refractive index and optical absorption", "method": {"name": "r²SCAN by independent particles, moved to HSE06's gap, without excitons, local fields, phonons or spin–orbit coupling", "program": "dft", "known_error": "In our tests on 54 crystals with direct gaps over 1.2 eV, it missed the refractive index measured below the gap by 3% on average, while Abbe numbers were about a quarter too high, and absorption near the edge was often only half the measured."}, "notes": ["The onsets share the error of HSE06's gap. In our tests on 35 oxides of early transition metals to which it gave over 4 eV, HSE06's gap was always wider than the measured one, mostly an edge of absorption, by 1.0 eV on average.", "Coordinates of k are in the reciprocal axes of the conventional cell.", "The remaining notes are on the crystal's structure and ground state.", "In a wide-gap oxide of Ti, V, Nb, Ta, Mo or W, the gap in r²SCAN is typically 0 to 15% below the measured edge of absorption, by our tests."], "values": {"refractive_index_at_long_wavelengths": 1.79, "electronic_permittivity": 3.21, "refractive_index_at_589_nm": 1.82, "refractive_index_at_589_nm_by_polarisation": {"at 21° from a": 1.78, "along b": 1.84, "at 42° from c": 1.85}, "birefringence_at_long_wavelengths": 0.068, "birefringence_at_589_nm": 0.072, "abbe_number": 37, "onset_of_direct_absorption_at_1_per_μm_eV": 5.3, "onset_above_band_gap_eV": 0.02, "onset_of_direct_absorption_at_10_per_μm_eV": 5.5, "direct_absorption_at_589_nm_per_μm": 0, "efficiency_of_an_ideal_solar_cell_0.5_μm_thick_by_direct_absorption_percent": 0.0}, "structure": {"cell": {"a": 6.155, "b": 5.481, "c": 6.333, "beta": 110.9}, "sites": [["Rb", "2e", 0.1939, 0.25, 0.0108], ["K", "2e", 0.5208, 0.25, 0.6849], ["Ti", "2e", 0.9224, 0.25, 0.4123], ["O", "2e", 0.6979, 0.25, 0.145], ["O", "4f", 0.1458, 0.0006, 0.4015]], "relaxed_in": "r²SCAN", "starting_structure": "a calculated one from the Alexandria database"}, "ground_state": {"method": "r²SCAN", "program": "dft", "energy_above_hull_meV_per_atom": 0, "magnetic_order": "none"}, "notes_on_the_results": {"notes": ["Every transition is moved up by 1.22 eV, which makes the least direct gap 5.28 eV, as in HSE06. That is also its band gap.", "The transition across r²SCAN's least direct gap, at the zone-boundary point k = (0.5, 0, −0.5), is weak: its Kane energy 2|p|²/m is 0.48 eV, as a mean over polarisations. The first transition at that point whose mean Kane energy is 1 eV or more lies 0.94 eV higher.", "Some polarisation reaches 1 per μm at 5.28 eV, and at 6.12 eV all of them do, a spread of 0.84 eV. The first polarisation lies along b and the last at 50° from c, 90° apart.", "Up to 12 eV, the mean ε₂, smoothed by 0.1 eV, has 5 peaks, of which the lowest in energy and the most prominent are 1.3 at 5.9 eV, 4.6 at 7.2 eV, 5.4 at 8.5 eV and 5.1 at 9.3 eV."]}, "run_times": {"this_property": ["HSE06 single point with band energies (12 atoms, 30 k-points, bands at 7 k-points): 14 s on 16 vCPUs (Intel Xeon).", "r²SCAN single point with independent-particle optics (12 atoms, 100 k-points, 99 bands, k·p interpolation between the k-points): 53 s on 4 vCPUs (Intel Xeon).", "r²SCAN single point with independent-particle optics (12 atoms, 100 k-points, 1 k-point for the optics, 33 empty bands): 9 s on 4 vCPUs (AMD EPYC).", "Together these used 7.9 vCPU-minutes."]}}